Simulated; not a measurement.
{"formula": "GeS2", "space_group": "Fdd2", "property": "spin–orbit splittings at the band edges", "method": {"name": "r²SCAN with spin–orbit coupling", "program": "dft", "known_error": "In our tests on 11 semiconductors with no atom heavier than tellurium, r²SCAN's split-off energies were typically 5% under the measured ones (in Carrier and Wei, arXiv:cond-mat/0403409), while its gaps are usually too narrow, and its spin splittings have had only one test against measurement (Sakano et al., arXiv:1205.3005)."}, "notes": ["The bands, and so the gap, were made self-consistent with spin–orbit coupling, with no atom moved.", "Coordinates of k are in the reciprocal axes of the conventional cell.", "The remaining notes are on the crystal's structure and ground state.", "The gap in r²SCAN+rVV10 is typically 20 to 30% too narrow, by our tests."], "values": {"r²SCAN_gap_without_the_coupling_eV": 2.74, "r²SCAN_gap_with_the_coupling_eV": 2.74, "valence_top_at": "near k = (1, 1, 0.22)", "conduction_bottom_at": "near k = (0.01, 0.45, 0.17)", "valence_spin_splitting_meV": 0, "conduction_spin_splitting_meV": 9}, "measured": ["Measured on GeS2 (phase not stated): band gap 3.4 eV.", "Measured on GeS2 (amorphous, glass): optical gap 3.2 eV (approximate)."], "structure": {"cell": {"a": 11.762, "b": 22.524, "c": 6.885}, "sites": [["Ge", "8a", 0, 0, 0], ["Ge", "16b", 0.1243, 0.1124, 0.2664], ["S", "16b", 0.0497, 0.4258, 0.3032], ["S", "16b", 0.0595, 0.3716, 0.8175], ["S", "16b", 0.0908, 0.2712, 0.4115]], "relaxed_in": "r²SCAN+rVV10", "starting_structure": "a calculated one from the Materials Project"}, "ground_state": {"method": "r²SCAN+rVV10", "program": "dft", "energy_above_hull_meV_per_atom": 6, "magnetic_order": "none"}, "notes_on_the_results": {"notes": ["Without the coupling, neither edge is a threefold level that lies clear of the other bands, so no split-off energy is given.", "Spins at the valence edge: the band's two branches lie within 1 meV of each other. The edge is a valley away from the k-points at which time reversal makes them meet, so it has no linear coefficient.", "Spins at the conduction edge: the band's two branches lie 8.6 meV apart. The edge lies 0.199 Å⁻¹ from Γ, where time reversal makes them meet, and 49 meV lower than the band there. That is more than the splitting, so the edge has been moved by something else, and no linear coefficient describes it.", "The remaining notes are on the crystal's structure and ground state.", "The crystal's relaxation began in space group Pc with 36 atoms in the primitive cell, and ended within 0.03 Å of the higher symmetry of space group Fdd2.", "The crystal lies 6 meV per atom above another structure of this formula, a measured one (COD 1528803) in space group I-42d."]}, "run_times": {"this_property": ["r²SCAN single point, 2 runs (18 atoms): 14 s (20 k-points) and 30 s (96 k-points) on 4 vCPUs (AMD EPYC).", "r²SCAN single point with band energies, 2 runs (18 atoms, 20 k-points): 13 s (bands at 37 k-points) and 17 s (bands at 55 k-points) on 16 vCPUs (AMD EPYC).", "r²SCAN single point with band energies (18 atoms, 20 k-points, bands at 20 k-points): 24 s on 4 vCPUs (AMD EPYC).", "r²SCAN+SOC single point with band energies (18 atoms, 20 k-points, with a search for the band edges over many further k-points): 84 s on 16 vCPUs (AMD EPYC).", "Together these used 35 vCPU-minutes."]}}